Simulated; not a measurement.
{"reaction": "RuCpEt(CO)2 + H2 → RuCpH(CO)2 + C2H6", "what": "Exchange of Et in dicarbonyl(cyclopentadienyl)(ethyl)ruthenium with H2, in the gas", "ligands": {"Cp": "cyclopentadienyl", "Et": "ethyl", "CO": "carbonyl"}, "about": "Each species is calculated as one uncharged molecule in vacuum, in its lowest form found, whatever its form in a real solid, liquid or vapour. Molecules are chosen to fill series, and some have never been made.", "series": ["Exchange of Et in RuCpEt(CO)2 with a co-reactant, in the gas"], "method": {"program": "The DFT code, in Gaussian basis sets, with all electrons and scalar relativity (X2C).", "structures": "Shapes, conformers and spins were searched with the learned potential OrbMol-v2. The lowest few of each spin were then relaxed in PBE0-D3(BJ), which also gave the harmonic vibrations. That used x2c-TZVPPall on C and H, and the energies' basis on other atoms.", "energies": "Single points on those structures, each with a search for lower electronic states, in x2c-TZVPPall (quadruple zeta from K on) with added diffuse functions, and with no counterpoise correction. Open shells are unrestricted, and so is a singlet where that lowers it. Each species has the spin that is lowest in ωB97M-V, which is the main method. ωB97M(2) is a double hybrid. Its second-order term can fail badly for a partly filled d shell, above all in the first row.", "CCSD(T)": "On restricted Hartree–Fock orbitals, in x2c-TZVPPall, plus MP2's change on going to x2c-QZVPPall with added diffuse functions. Hf to Hg instead have cc-pwCVTZ-PP and cc-pwCVQZ-PP, with core potentials. The valence is correlated, with any shells just under it, and the rest is frozen. It isn't extrapolated to a complete basis.", "thermal_terms": "An ideal gas at 1 bar, of rigid rotors with PBE0-D3(BJ)'s unscaled harmonic vibrations. The entropy of modes under about 100 cm⁻¹ is damped by Grimme's formula. Only one conformer counts, so entropies and free energies of floppy molecules are rough. All the methods share these terms, and the spin–orbit shift.", "charges_and_bond_orders": "Intrinsic charges and spin populations come from the DFT code's own form of intrinsic atomic orbitals, and bond orders are Wiberg–Mayer indices in similar orbitals.", "spin_orbit_coupling": "Its shift is that of self-consistent two-component PBE0, in a triple-zeta basis with spin–orbit core potentials on heavy atoms. A light degenerate radical has its first-order lowering instead, and a free F, Cl or Br atom has its hydride's shift plus that lowering (an atom's from the DFT code's built-in PBE atom)."}, "check_against_measurements": "This reaction counts as unchecked, as the check had too few cases like it. On 30 measured exchange enthalpies (nearly all the mean, per ligand, of replacing all of a centre's halides, methyls or hydrides with HF or water), ωB97M-V is off by a mean of 5 kJ/mol (11%), and passes the marks that were set beforehand.", "check_of_the_search": "Of 139 random reactions that were searched again, with 2.5 times the effort and other random starts, 0 of 263 species and 2 of 32 saddles came out over 4 kJ/mol lower. The largest fall in a barrier was 41 kJ/mol (13%). The reaction enthalpies moved by a mean of 0.1 kJ/mol (0.04%). That leaves out 1 whose repeat hadn't ended.", "products_less_reactants": {"enthalpy_at_298_K_kJ_per_mol": {"ωB97M-V": -84.3, "PBE0-D3(BJ)": -84.2, "r²SCAN-D4": -76.8, "ωB97M(2)": -75.8, "CCSD(T)": -75.0}, "agreement": "The 5 values agree on its sign. They span 9 kJ/mol, or 11% of ωB97M-V's.", "its_parts_kJ_per_mol": {"ωB97M-V electronic energy": -97.0, "spin–orbit shift": 0.0, "PBE0-D3(BJ) zero-point energy": 18.2, "heating to 298 K": -5.5}, "PBE0-D3(BJ)_entropy_at_298_K_J_per_mol_K": 34, "ωB97M-V_Gibbs_energy_at_1_bar_kJ_per_mol": {"298 K": -94, "500 K": -101, "700 K": -107}, "D3(BJ)_dispersion's_part_of_PBE0's_value_kJ_per_mol": 14.5}, "barrier": {"path": "One step, in the reactant's spin, in which one molecule of the co-reactant binds to the centre, and passes a hydrogen to the leaving ligand's donor atom. No other mechanism was searched, and one may be faster. Oxidative addition followed by reductive elimination, a common path on a centre with d electrons to spare, wasn't searched.", "search": "It's the lowest found in 24 tries with the learned potential OrbMol-v2, refined in PBE0-D3(BJ). Only the potential's own saddle, which lies close by, was followed downhill to both sides.", "check_against_measurements": "This kind of step is unchecked, as the check had no such case. A check on 9 measured activation energies (of β-hydride elimination from alkyls of B, Al and Ga, and of the decay of SiH4, Si2H6 and GeH4) missed its marks, as only 5 gave a saddle in PBE0. With ωB97M-V added for such saddles, 9 of the same cases give one, and ωB97M-V is off by a mean of 10 kJ/mol (6.3%), and most on Si2H6, whose saddle lies under its products. Its changes between like molecules are 83% off, and too few are clear for a verdict.", "from_the_separate_reactants_to_the_saddle_without_tunnelling": {"enthalpy_at_298_K_kJ_per_mol": {"ωB97M-V": 203.2, "PBE0-D3(BJ)": 183.9, "r²SCAN-D4": 180.7, "ωB97M(2)": 210.6, "CCSD(T)": 207.6}, "agreement": "The 5 values agree on its sign. They span 30 kJ/mol, or 15% of ωB97M-V's.", "its_parts_kJ_per_mol": {"ωB97M-V electronic energy": 202.5, "spin–orbit shift": -0.2, "PBE0-D3(BJ) zero-point energy": 6.2, "heating to 298 K": -5.4}, "PBE0-D3(BJ)_entropy_at_298_K_J_per_mol_K": -107, "ωB97M-V_Gibbs_energy_at_1_bar_kJ_per_mol": {"298 K": 235, "500 K": 258, "700 K": 282}, "D3(BJ)_dispersion's_part_of_PBE0's_value_kJ_per_mol": -6.2}, "saddle_in_PBE0-D3(BJ)": {"imaginary_wavenumber_cm⁻¹": 1029, "breaking": [{"bond": "H–H", "length_Å": 1.125, "order": 0.33}, {"bond": "Ru–C", "length_Å": 2.258, "order": 0.48}], "forming": [{"bond": "C–H", "length_Å": 1.477, "order": 0.37}, {"bond": "Ru–H", "length_Å": 1.683, "order": 0.43}], "moving_hydrogen's_intrinsic_charge_e": 0.14, "centre's_intrinsic_charge_e": 0.58, "atoms_Å": "Ru 0.000 0.000 0.000; C 1.377 0.561 1.694; C 1.149 1.770 0.963; C 2.293 1.973 0.139; C 3.206 0.942 0.346; C 2.631 0.048 1.258; H 0.875 0.267 2.604; H 0.437 2.539 1.225; H 2.417 2.796 -0.552; H 4.123 0.785 -0.202; H 3.059 -0.887 1.590; C -1.235 2.225 -1.772; C -1.566 0.790 -1.422; H -1.912 2.598 -2.547; H -0.214 2.320 -2.141; H -1.331 2.884 -0.907; H -1.384 0.100 -2.240; H -2.635 0.686 -1.202; C 1.294 -0.400 -1.385; O 1.959 -0.673 -2.265; C -0.668 -1.715 -0.071; O -1.043 -2.797 -0.071; H -1.218 0.380 1.098; H -1.542 0.584 0.040"}}, "rates": {"method": "Transition-state theory for this one path, with no tunnelling or recrossing, for a free precursor molecule in 100 Pa of the co-reactant. It's capped where the step or its reverse would outrun the collisions of hard spheres 5 Å across. Oxidative addition followed by reductive elimination, a common path on a centre with d electrons to spare, wasn't searched. It's the forward rate alone, in the high-pressure limit, so a small molecule at a reactor's pressure can be far slower, and a surface far faster. The rates aren't checked against measurements, and an error of 10 kJ/mol changes one 8-fold at 300 °C. The methods share their entropies, whose error can be tenfold too, and isn't in the spread.", "200 °C": {"log10_of_the_rate_per_s": {"ωB97M-V": -18.2, "PBE0-D3(BJ)": -16.0, "r²SCAN-D4": -15.7, "ωB97M(2)": -19.0, "CCSD(T)": -18.7}, "spread_across_methods_in_powers_of_ten": 3.3, "in_ωB97M-V": {"set_by": "the saddle", "ΔH_kJ_per_mol": 201, "log10_of_the_prefactor_of_exp(−ΔH/RT)_per_s": 4.0}}, "300 °C": {"log10_of_the_rate_per_s": {"ωB97M-V": -14.3, "PBE0-D3(BJ)": -12.5, "r²SCAN-D4": -12.2, "ωB97M(2)": -14.9, "CCSD(T)": -14.7}, "spread_across_methods_in_powers_of_ten": 2.7, "in_ωB97M-V": {"set_by": "the saddle", "ΔH_kJ_per_mol": 201, "log10_of_the_prefactor_of_exp(−ΔH/RT)_per_s": 4.0}}, "400 °C": {"log10_of_the_rate_per_s": {"ωB97M-V": -11.5, "PBE0-D3(BJ)": -10.0, "r²SCAN-D4": -9.8, "ωB97M(2)": -12.1, "CCSD(T)": -11.9}, "spread_across_methods_in_powers_of_ten": 2.3, "in_ωB97M-V": {"set_by": "the saddle", "ΔH_kJ_per_mol": 200, "log10_of_the_prefactor_of_exp(−ΔH/RT)_per_s": 4.0}}}, "species": [{"species": "RuCpEt(CO)2", "name": "dicarbonyl(cyclopentadienyl)(ethyl)ruthenium", "formula": "C9H10O2Ru", "spin": "singlet", "spins_tried": ["singlet", "triplet", "quintet"], "starts_relaxed": {"by the learned potential": 46, "by DFT, until clearly higher": 8}, "in_PBE0-D3(BJ)": {"bonds_to_the_centre": [{"ligand": "Cp", "count": 1, "binds": "by 5 of its 5 possible donor atoms", "distances_Å": {"Ru–C": [2.265, 2.267, 2.27, 2.273, 2.274]}, "sum_of_those_bonds'_orders": 1.09, "ligand's_intrinsic_charge_e": -0.31}, {"ligand": "Et", "count": 1, "distances_Å": {"Ru–C": 2.145}, "bond_order": 0.7, "relaxed_force_constant_N_per_m": 186, "ligand's_intrinsic_charge_e": -0.2}, {"ligand": "CO", "count": 2, "distances_Å": {"Ru–C": 1.85}, "bond_order": 1.09, "relaxed_force_constant_N_per_m": 352, "ligand's_intrinsic_charge_e": -0.07}], "angles_degrees": {"C–Ru–C": [87, 90], "C–Ru–Cp": [120, 130]}, "centre's_charge_e": {"intrinsic": 0.64, "Bader": 0.78}, "dipole_moment_D": 3.17, "highest_filled_level_eV": -6.56, "orbital_gap_eV": 5.87, "zero_point_energy_kJ_per_mol": 440.9, "entropy_at_298_K_J_per_mol_K": 464, "strongest_harmonic_infrared_bands_[cm⁻¹,km/mol]": [[601, 57], [824, 68], [2063, 937], [2117, 788], [3019, 50]], "atoms_Å": "Ru 0.000 0.000 0.000; C 1.289 1.782 0.540; C 2.094 0.604 0.635; C 1.554 -0.217 1.645; C 0.407 0.445 2.186; C 0.264 1.679 1.510; H 1.455 2.615 -0.124; H 2.965 0.384 0.038; H 1.936 -1.176 1.956; H -0.217 0.083 2.987; H -0.519 2.401 1.679; C -1.895 2.151 -1.152; C -1.936 0.813 -0.439; H -2.905 2.552 -1.292; H -1.441 2.069 -2.142; H -1.324 2.900 -0.599; H -2.527 0.107 -1.023; H -2.433 0.908 0.530; C 0.215 -0.192 -1.828; O 0.358 -0.303 -2.958; C -0.833 -1.652 0.067; O -1.346 -2.674 0.124"}}, {"species": "H2", "name": "hydrogen", "formula": "H2", "smiles": "[H][H]", "spin": "singlet"}, {"species": "RuCpH(CO)2", "name": "dicarbonyl(cyclopentadienyl)hydridoruthenium", "formula": "C7H6O2Ru", "spin": "singlet", "spins_tried": ["singlet", "triplet", "quintet"], "starts_relaxed": {"by the learned potential": 38, "by DFT, until clearly higher": 6}, "in_PBE0-D3(BJ)": {"bonds_to_the_centre": [{"ligand": "Cp", "count": 1, "binds": "by 5 of its 5 possible donor atoms", "distances_Å": {"Ru–C": [2.256, 2.257, 2.26, 2.271, 2.273]}, "sum_of_those_bonds'_orders": 1.09, "ligand's_intrinsic_charge_e": -0.3}, {"ligand": "H", "count": 1, "distances_Å": {"Ru–H": 1.588}, "bond_order": 0.69, "relaxed_force_constant_N_per_m": 251, "ligand's_intrinsic_charge_e": -0.11}, {"ligand": "CO", "count": 2, "distances_Å": {"Ru–C": 1.856}, "bond_order": 1.08, "relaxed_force_constant_N_per_m": 353, "ligand's_intrinsic_charge_e": -0.07}], "angles_degrees": {"C–Ru–C": [90], "C–Ru–Cp": [131], "C–Ru–H": [84], "Cp–Ru–H": [121]}, "centre's_charge_e": {"intrinsic": 0.55, "Bader": 0.7}, "dipole_moment_D": 3.47, "highest_filled_level_eV": -6.78, "orbital_gap_eV": 6.06, "zero_point_energy_kJ_per_mol": 289.3, "entropy_at_298_K_J_per_mol_K": 401, "strongest_harmonic_infrared_bands_[cm⁻¹,km/mol]": [[547, 76], [759, 86], [2074, 991], [2094, 53], [2129, 838]], "atoms_Å": "Ru 0.000 0.000 0.000; C 0.838 -2.060 -0.401; C 1.260 -1.649 0.887; C 0.095 -1.503 1.702; C -1.032 -1.806 0.912; C -0.576 -2.144 -0.400; H 1.481 -2.252 -1.245; H 2.280 -1.505 1.204; H 0.083 -1.213 2.741; H -2.060 -1.789 1.238; H -1.194 -2.443 -1.231; H 0.749 0.513 -1.303; C -1.421 0.981 -0.681; O -2.302 1.571 -1.111; C 0.705 1.540 0.760; O 1.155 2.480 1.231"}}, {"species": "C2H6", "name": "ethane", "formula": "C2H6", "smiles": "CC", "spin": "singlet"}], "run_times": ["search over shapes, conformers and spins, with the learned potential OrbMol-v2, 4 runs (2 to 22 atoms): 10 to 168 s each on 4 vCPUs (AMD EPYC, Intel Xeon).", "PBE0-D3(BJ) relaxations and vibrations, in the DFT code (22 atoms): 647 s on 16 vCPUs (AMD EPYC).", "single points in four functionals, with PBE0's charges and bond orders, in the DFT code, 2 runs (22 to 24 atoms): 121 to 153 s each on 16 vCPUs (AMD EPYC).", "PBE0-D3(BJ) relaxations and vibrations, in the DFT code, 2 runs (2 to 8 atoms): 3 to 12 s each on 4 vCPUs (AMD EPYC).", "single points in four functionals, with PBE0's charges and bond orders, in the DFT code, 2 runs (2 to 8 atoms): 10 to 19 s each on 4 vCPUs (AMD EPYC).", "PBE0-D3(BJ) relaxations and vibrations, in the DFT code (16 atoms): 541 s on 8 vCPUs (AMD EPYC).", "single points in four functionals, with PBE0's charges and bond orders, in the DFT code (16 atoms): 127 s on 8 vCPUs (AMD EPYC).", "PBE0 single points without and with spin–orbit coupling, in the DFT code, 3 runs (16 to 24 atoms): 12 to 26 s each on 8 vCPUs (AMD EPYC).", "CCSD(T) in a triple-zeta basis, and MP2 in a quadruple-zeta one, in the DFT code, 2 runs (22 to 24 atoms): 37 to 42 s each on one H200.", "PBE0 single points without and with spin–orbit coupling, in the DFT code, 2 runs (2 to 8 atoms): 3 to 5 s each on 4 vCPUs (AMD EPYC).", "CCSD(T) in a triple-zeta basis, and MP2 in a quadruple-zeta one, in the DFT code, 2 runs (2 to 8 atoms): 3 to 8 s each on 4 vCPUs (AMD EPYC).", "CCSD(T) in a triple-zeta basis, and MP2 in a quadruple-zeta one, in the DFT code (16 atoms): 539 s on 16 vCPUs (AMD EPYC).", "search for the saddle point, with the learned potential OrbMol-v2 (24 atoms): 664 s on 4 vCPUs (AMD EPYC).", "PBE0-D3(BJ) saddle search and vibrations, in the DFT code (24 atoms): 157 s on 16 vCPUs (AMD EPYC)."]}